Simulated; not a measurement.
{"formula": "Na5Pr4Si4O16F", "space_group": "I-4", "property": "effective masses", "method": {"name": "r²SCAN without spin–orbit coupling or phonons, as the bare bands' conductivity masses, averaged over each edge's carriers at 300 K", "program": "Our DFT code and BoltzTraP2 26.3.1"}, "notes": ["A carrier's mass is the harmonic mean over directions.", "The distance to the next band is the least at one k-point, among the states within 0.1 eV of the edge.", "Real 4f levels, which are left out, can lie within the gap, and then take the place of a band edge.", "Coordinates of k are in the reciprocal axes of the conventional cell.", "The remaining notes are on the crystal's structure and ground state.", "Pr is calculated as trivalent, with its 4f electrons held in the core, so their moment and levels are left out. Its PAW file is pslibrary's, regenerated with an added f projector that was set by agreement with VASP.", "Pr's filled 4f level can really lie above the anions' bands, and narrow the gap greatly.", "The gap in r²SCAN is usually too narrow, unless a real 4f level lies inside it."], "caution": "Some of these results are doubtful; see the notes after them.", "structure": {"cell": {"a": 12.019, "c": 5.495}, "sites": [["Na", "2a", 0, 0, 0], ["Na", "8g", 0.0885, 0.3947, 0.4839], ["Pr", "8g", 0.1177, 0.8155, 0.48], ["Si", "8g", 0.1008, 0.2478, 0.991], ["O", "8g", 0.0371, 0.2183, 0.7378], ["O", "8g", 0.0452, 0.1832, 0.22], ["O", "8g", 0.1052, 0.3825, 0.0333], ["O", "8g", 0.2018, 0.7715, 0.0493], ["F", "2b", 0, 0, 0.5]], "relaxed_in": "r²SCAN", "starting_structure": "a calculated one from the Materials Project"}, "values": {"electron_mass_mₑ": 0.54, "electron_masses_by_direction_mₑ": {"in the ab plane": 0.52, "along c": 0.57}, "electron_density_of_states_mass_mₑ": 0.53, "effective_density_of_conduction_states_at_300_K_per_cm3": 9.6e+18, "conduction_bottom_at": "Γ", "distance_to_the_next_conduction_band_eV": 1.05, "hole_mass_mₑ": 14, "hole_masses_by_direction_mₑ": {"in the ab plane": 28, "along c": 6.8}, "hole_density_of_states_mass_mₑ": 14, "effective_density_of_valence_states_at_300_K_per_cm3": 1.4e+21, "valence_top_at": "near k = (0, 0, 0.16)", "distance_to_the_next_valence_band_eV": 0.0}, "ground_state": {"method": "r²SCAN", "program": "our DFT code", "energy_above_hull_meV_per_atom": 0, "magnetic_order_without_4f_moments": "none"}, "notes_on_the_results": {"on_the_method": {"known_error": "We have no test on bands as narrow as its holes', whose masses depend strongly on the functional, and whose real carriers often hop as small polarons."}}, "run_times": {"this_property": ["Our DFT code, r²SCAN single point with band energies, 5 runs (30 atoms, 24 k-points): from 13 s (bands at 28 k-points) to 81 s (bands at 320 k-points) on 16 vCPUs (AMD EPYC), summing to 4.2 min.", "Our DFT code, r²SCAN single point with band energies (30 atoms, 24 k-points, bands at 1 k-point): 16 s on 4 vCPUs (AMD EPYC).", "BoltzTraP2, band interpolation and Boltzmann transport (30 atoms, 10 bands, 245 irreducible k-points): 6 s on 4 vCPUs (AMD EPYC).", "Together these used 68 vCPU-minutes."]}}